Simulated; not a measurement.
{"material": "HfOs on F-terminated diamond(001)", "family": "contacts to diamond", "design": {"semiconductor": "diamond", "face": "(001)", "contact": "HfOs", "termination": "F"}, "name": "HfOs on F-terminated diamond(001)", "semiconductor": "diamond", "semiconductor_face": "(001)", "contact": "HfOs", "contact_structure": "relaxed from COD 1523505", "contact_space_group": "Pm-3m", "spin": "none, so any magnetic order is left out", "terminating_element": "F", "segregated_element": null, "method": "Periodic cells of alternating semiconductor and contact, each with two interfaces and its own orientation of the contact, which takes the strain. The learned potential PET-MAD chose each cell's endings and arrangement. Our DFT code then relaxed all but the semiconductor's middle in r²SCAN (PAW, 480 eV). A barrier joins r²SCAN's Fermi level to the bulk's HSE06 band edges through the electrostatic potential in that middle, with spin–orbit coupling in the valence edge. It and the interface energy are means of the cell's two interfaces. The interface energy is against the bulk semiconductor and the strained contact, whose strain energy is the learned potential's, at the chemical potentials given, which are in the middle of any range that is left free, and against the pure element for any added atoms. That with no reservoir has each cell at the potentials that favour it least, of those that the two crystals allow. A relaxation has settled once its forces are under 0.12 eV/Å and the next step promises under 0.03 eV, or once they are under 0.35 eV/Å and two steps have gained under 0.03 eV.", "check_against_measurements": {"summary": "This method failed its comparison with measurements on such contacts. Against published hole barriers of 38 contacts on bare or terminated diamond, it was 0.62 eV off (root mean square), and 0.31 eV too high on average. The difference between two contacts or terminations was 0.66 eV off, which ties with the 0.67 eV of predicting none. Compounds and interface energies are unchecked. That comparison came before terminated faces were made to keep their order, and a rerun of most of those cases was no better. The calculated gap is 5.30 eV, against a measured 5.47 (as quoted by Baumann and Nemanich, Journal of Applied Physics 83, 2072, 1998). So these values are this method's, and aren't known to be a real contact's.", "properties": {}}, "notes": ["with one cell, the barrier is that of the arrangement found, and another search could give a different one", "the interface energy includes the added atoms' binding, against their own gas or crystal, so it can be negative", "every interface is clean and at 0 K; the search lets the outer 3 to 4 Å of each crystal mix, which for a reactive metal can take up most or all of the contact, as that may be only 11 Å thick", "the search is short and can miss the lowest arrangement, and the barriers have no image lowering or band bending", "the k-mesh is shifted to leave out the zone's centre, so states at a band's very edge aren't sampled; a negative barrier means that the Fermi level lies in the band, and its size is rough", "VASP supplied the band edges' small steps from the k-mesh to the true extrema, and the spin–orbit shift", "each face has one terminating atom for each of its outer atoms, and the search favoured arrangements that keep that layer on it under the contact"], "electron_barrier_eV": 0.39, "hole_barrier_eV": 4.9, "hse06_band_gap_eV": 5.3, "interface_energy_J_per_m2": -1.6, "interface_energy_with_no_reservoir_J_per_m2": -1.24, "values_are": "means over the cells", "cells_without_a_result": 0, "barrier_standard_error_eV": 0.23, "barrier_standard_error_is": "from the 0.23 eV by which such a contact's cells usually scatter", "chemical_potentials_against_the_elements_eV": {"C": 0.0, "Hf": -0.77, "Os": -0.77}, "cells": [{"contact_face": "(100)", "contact_strains_percent": [-1.8, -1.8], "area_angstrom2": 50.7, "formula": "C160F16Hf23Os20", "electron_barrier_eV": 0.39, "hole_barrier_eV": 4.9, "interface_energy_J_per_m2": -1.6, "k_mesh": [4, 4, 1], "largest_force_eV_per_angstrom": 0.324, "relaxation_settled": true, "thickest_mixed_layer_angstrom": 0.0, "contact_atoms": 43, "contact_atoms_over_3.6_angstrom_from_the_semiconductors": 43, "structure_from_the_learned_potential": {"lattice_angstrom": [[5.035, 5.035, 0.0], [-5.035, 5.035, 0.0], [1.245, -2.532, 36.927]], "species": ["Hf", "Hf", "Hf", "Hf", "Hf", "Os", "Os", "Os", "Os", "Os", "Hf", "Hf", "Hf", "Hf", "F", "F", "F", "F", "F", "F", "F", "F", "C", "C", "C", "C", "C", "C", "C", "C", "C", "C", "C", "C", "C", "C", "C", "C", "C", "C", "C", "C", "C", "C", "C", "C", "C", "C", "C", "C", "C", "C", "C", "C", "C", "C", "C", "C", "C", "C", "C", "C", "C", "C", "C", "C", "C", "C", "C", "C", "C", "C", "C", "C", "C", "C", "C", "C", "C", "C", "C", "C", "C", "C", "C", "C", "C", "C", "C", "C", "C", "C", "C", "C", "C", "C", "C", "C", "C", "C", "C", "C", "C", "C", "C", "C", "C", "C", "C", "C", "C", "C", "C", "C", "C", "C", "C", "C", "C", "C", "C", "C", "C", "C", "C", "C", "C", "C", "C", "C", "C", "C", "C", "C", "C", "C", "C", "C", "C", "C", "C", "C", "C", "C", "C", "C", "C", "C", "C", "C", "C", "C", "C", "C", "C", "C", "C", "C", "C", "C", "C", "C", "C", "C", "C", "C", "C", "C", "C", "C", "C", "C", "C", "C", "C", "C", "C", "C", "C", "C", "C", "C", "F", "F", "F", "F", "F", "F", "F", "F", "Hf", "Hf", "Hf", "Hf", "Os", "Os", "Os", "Os", "Os", "Hf", "Hf", "Hf", "Hf", "Hf", "Os", "Os", "Os", "Os", "Os", "Hf", "Hf", "Hf", "Hf", "Hf", "Os", "Os", "Os", "Os", "Os"], "cartesian_positions_angstrom": [[-0.269, 6.795, -13.873], [2.786, 5.801, -13.872], [1.756, 2.79, -13.87], [-4.273, 4.772, -13.871], [-1.259, 3.78, -13.776], [1.689, 7.772, -12.191], [0.821, 4.817, -12.192], [-2.303, 5.858, -12.192], [-0.224, 1.694, -12.191], [3.774, 3.778, -12.057], [2.835, 5.976, -10.649], [-0.329, 6.614, -10.65], [-4.096, 4.708, -10.644], [1.568, 2.845, -10.645], [0.04, 2.51, -8.357], [-2.566, 5.031, -8.35], [5.012, 5.03, -8.338], [-2.505, 7.546, -8.338], [-0.03, 7.566, -8.332], [2.538, 5.018, -8.334], [-0.026, 5.046, -8.325], [-2.492, 2.514, -8.322], [2.07, 7.551, -7.017], [-2.977, 5.028, -7.017], [0.456, 2.518, -7.028], [0.449, 5.044, -7.021], [0.455, 7.554, -7.009], [-4.583, 5.036, -7.009], [2.06, 2.52, -7.011], [2.061, 5.038, -7.009], [0.068, 1.261, -6.252], [-2.589, 6.296, -6.252], [2.448, 6.296, -6.244], [-2.588, 3.773, -6.244], [0.068, 8.813, -6.244], [2.446, 3.777, -6.248], [0.069, 3.779, -6.258], [0.07, 6.295, -6.247], [-1.256, 1.258, -5.42], [-1.258, 6.293, -5.423], [-1.257, 3.775, -5.425], [-1.263, 8.811, -5.422], [-3.778, 6.294, -5.264], [1.259, 8.81, -5.258], [1.257, 6.295, -5.26], [1.254, 3.775, -5.267], [-1.26, 2.52, -4.497], [-1.254, 5.034, -4.498], [3.776, 5.034, -4.495], [-1.262, 7.554, -4.495], [-3.775, 5.036, -4.406], [1.258, 2.516, -4.407], [1.259, 7.552, -4.403], [1.258, 5.033, -4.408], [0.0, 0.0, -3.561], [0.0, 2.518, -3.561], [-2.518, 2.518, -3.561], [-2.518, 5.036, -3.561], [2.518, 2.518, -3.561], [2.518, 5.036, -3.561], [0.0, 5.036, -3.561], [0.0, 7.553, -3.561], [0.0, 1.259, -2.67], [0.0, 3.777, -2.67], [-2.518, 3.777, -2.67], [-2.518, 6.294, -2.67], [2.518, 3.777, -2.67], [2.518, 6.294, -2.67], [0.0, 6.294, -2.67], [0.0, 8.812, -2.67], [-3.777, 3.777, -1.78], [1.259, 1.259, -1.78], [-1.259, 1.259, -1.78], [-1.259, 3.777, -1.78], [-1.259, 6.294, -1.78], [3.777, 3.777, -1.78], [1.259, 3.777, -1.78], [1.259, 6.294, -1.78], [-3.777, 5.036, -0.89], [1.259, 2.518, -0.89], [-1.259, 2.518, -0.89], [-1.259, 5.036, -0.89], [-1.259, 7.553, -0.89], [3.777, 5.036, -0.89], [1.259, 5.036, -0.89], [1.259, 7.553, -0.89], [-2.518, 2.518, 0.0], [-2.518, 5.036, 0.0], [0.0, 0.0, 0.0], [0.0, 2.518, 0.0], [0.0, 5.036, 0.0], [0.0, 7.553, 0.0], [2.518, 2.518, 0.0], [2.518, 5.036, 0.0], [-2.518, 3.777, 0.89], [-2.518, 6.294, 0.89], [0.0, 1.259, 0.89], [0.0, 3.777, 0.89], [0.0, 6.294, 0.89], [0.0, 8.812, 0.89], [2.518, 3.777, 0.89], [2.518, 6.294, 0.89], [-1.259, 1.259, 1.78], [-1.259, 3.777, 1.78], [-3.777, 3.777, 1.78], [1.259, 1.259, 1.78], [1.259, 3.777, 1.78], [1.259, 6.294, 1.78], [-1.259, 6.294, 1.78], [3.777, 3.777, 1.78], [-1.259, 2.518, 2.67], [-1.259, 5.036, 2.67], [-3.777, 5.036, 2.67], [1.259, 2.518, 2.67], [1.259, 5.036, 2.67], [1.259, 7.553, 2.67], [-1.259, 7.553, 2.67], [3.777, 5.036, 2.67], [0.0, 0.0, 3.561], [0.0, 2.518, 3.561], [-2.518, 2.518, 3.561], [-2.518, 5.036, 3.561], [2.518, 2.518, 3.561], [2.518, 5.036, 3.561], [0.0, 5.036, 3.561], [0.0, 7.553, 3.561], [0.002, 1.261, 4.446], [-0.0, 3.778, 4.446], [-0.003, 6.297, 4.443], [-0.001, 8.811, 4.445], [2.52, 6.29, 4.453], [-2.516, 3.776, 4.455], [-2.517, 6.295, 4.456], [2.518, 3.776, 4.451], [-1.244, 3.777, 5.341], [-1.245, 1.259, 5.34], [-1.245, 6.296, 5.343], [-1.246, 8.813, 5.34], [1.245, 1.261, 5.343], [1.246, 6.298, 5.338], [1.246, 8.816, 5.339], [1.246, 3.775, 5.34], [-1.245, 2.519, 6.226], [-1.247, 5.036, 6.232], [-3.794, 5.037, 6.226], [1.242, 5.037, 6.227], [3.788, 5.037, 6.226], [1.238, 7.557, 6.229], [-1.244, 7.555, 6.231], [1.245, 2.518, 6.228], [2.517, 5.032, 7.065], [-2.524, 5.038, 7.069], [2.515, 7.555, 7.067], [2.514, 2.518, 7.068], [-0.0, -0.002, 7.167], [-0.003, 5.039, 7.171], [-0.001, 7.552, 7.174], [-0.0, 2.52, 7.168], [-2.523, 3.78, 7.924], [2.518, 3.776, 7.925], [2.517, 6.293, 7.92], [-2.523, 6.297, 7.922], [-0.002, 8.812, 8.097], [-0.004, 1.258, 8.097], [-0.003, 6.297, 8.096], [-0.008, 3.778, 8.093], [3.703, 3.774, 8.915], [1.325, 3.775, 8.912], [-1.335, 6.295, 8.91], [-3.709, 3.781, 8.922], [1.33, 6.293, 8.91], [-1.338, 3.775, 8.918], [3.698, 6.291, 8.915], [-3.706, 6.294, 8.915], [-1.721, 7.552, 9.677], [-1.716, 5.037, 9.676], [1.709, 7.553, 9.673], [1.714, 5.033, 9.678], [3.325, 5.03, 9.687], [-1.726, 2.514, 9.689], [1.7, 2.52, 9.688], [-3.319, 5.04, 9.693], [3.804, 5.007, 10.989], [1.236, 2.535, 10.997], [-1.247, 5.038, 11.0], [-1.245, 7.527, 11.0], [1.237, 5.047, 11.0], [1.243, 7.561, 11.0], [-1.298, 2.5, 11.013], [-3.734, 5.058, 11.016], [-2.214, 5.351, 13.298], [2.194, 7.214, 13.301], [-0.948, 8.485, 13.306], [0.928, 4.079, 13.305], [-0.008, 6.282, 14.713], [-4.006, 4.2, 14.846], [2.075, 2.285, 14.849], [-1.05, 3.329, 14.849], [2.94, 5.241, 14.85], [-0.009, 1.247, 16.432], [-2.03, 5.293, 16.53], [2.011, 7.275, 16.53], [-1.0, 8.304, 16.532], [0.979, 4.262, 16.533], [-1.019, 3.253, 18.145], [3.018, 5.272, 18.145], [1.997, 2.255, 18.144], [-4.037, 4.274, 18.144], [-0.01, 6.282, 18.148], [2.012, 7.289, 19.793], [0.994, 4.261, 19.793], [-0.01, 1.248, 19.792], [-1.016, 8.306, 19.793], [-2.033, 5.278, 19.793], [-1.021, 3.253, 21.439], [3.016, 5.273, 21.439], [1.995, 2.255, 21.439], [-4.039, 4.274, 21.44], [-0.012, 6.282, 21.437]]}, "structure_relaxed_in_r2scan": {"lattice_angstrom": [[5.035, 5.035, 0.0], [-5.035, 5.035, 0.0], [1.253, -2.523, 37.357]], "species": ["Hf", "Hf", "Hf", "Hf", "Hf", "Os", "Os", "Os", "Os", "Os", "Hf", "Hf", "Hf", "Hf", "F", "F", "F", "F", "F", "F", "F", "F", "C", "C", "C", "C", "C", "C", "C", "C", "C", "C", "C", "C", "C", "C", "C", "C", "C", "C", "C", "C", "C", "C", "C", "C", "C", "C", "C", "C", "C", "C", "C", "C", "C", "C", "C", "C", "C", "C", "C", "C", "C", "C", "C", "C", "C", "C", "C", "C", "C", "C", "C", "C", "C", "C", "C", "C", "C", "C", "C", "C", "C", "C", "C", "C", "C", "C", "C", "C", "C", "C", "C", "C", "C", "C", "C", "C", "C", "C", "C", "C", "C", "C", "C", "C", "C", "C", "C", "C", "C", "C", "C", "C", "C", "C", "C", "C", "C", "C", "C", "C", "C", "C", "C", "C", "C", "C", "C", "C", "C", "C", "C", "C", "C", "C", "C", "C", "C", "C", "C", "C", "C", "C", "C", "C", "C", "C", "C", "C", "C", "C", "C", "C", "C", "C", "C", "C", "C", "C", "C", "C", "C", "C", "C", "C", "C", "C", "C", "C", "C", "C", "C", "C", "C", "C", "C", "C", "C", "C", "C", "C", "F", "F", "F", "F", "F", "F", "F", "F", "Hf", "Hf", "Hf", "Hf", "Os", "Os", "Os", "Os", "Os", "Hf", "Hf", "Hf", "Hf", "Hf", "Os", "Os", "Os", "Os", "Os", "Hf", "Hf", "Hf", "Hf", "Hf", "Os", "Os", "Os", "Os", "Os"], "cartesian_positions_angstrom": [[-0.261, 6.786, -14.087], [2.774, 5.784, -14.088], [1.757, 2.766, -14.086], [-4.28, 4.768, -14.086], [-1.262, 3.767, -14.002], [1.682, 7.755, -12.392], [0.83, 4.815, -12.392], [-2.314, 5.856, -12.39], [-0.209, 1.678, -12.39], [3.774, 3.767, -12.283], [2.854, 5.957, -10.873], [-0.342, 6.612, -10.873], [-4.107, 4.685, -10.863], [1.584, 2.849, -10.862], [0.024, 2.525, -8.317], [-2.521, 5.021, -8.324], [5.05, 5.034, -8.339], [-2.517, 7.567, -8.338], [-0.029, 7.549, -8.324], [2.542, 5.028, -8.329], [-0.018, 5.033, -8.313], [-2.498, 2.522, -8.315], [2.053, 7.554, -7.017], [-2.979, 5.034, -7.018], [0.472, 2.514, -7.011], [0.462, 5.041, -7.012], [0.469, 7.552, -7.009], [-4.564, 5.035, -7.011], [2.056, 2.522, -7.012], [2.049, 5.039, -7.012], [0.084, 1.255, -6.234], [-2.6, 6.298, -6.238], [2.434, 6.294, -6.235], [-2.6, 3.774, -6.239], [0.085, 8.811, -6.238], [2.433, 3.782, -6.24], [0.08, 3.777, -6.24], [0.083, 6.299, -6.234], [-1.259, 1.256, -5.425], [-1.257, 6.297, -5.429], [-1.262, 3.778, -5.428], [-1.261, 8.813, -5.433], [-3.775, 6.295, -5.244], [1.264, 8.81, -5.25], [1.258, 6.295, -5.246], [1.255, 3.779, -5.25], [-1.259, 2.519, -4.499], [-1.257, 5.037, -4.502], [3.775, 5.032, -4.499], [-1.26, 7.556, -4.502], [-3.778, 5.034, -4.401], [1.261, 2.521, -4.4], [1.259, 7.555, -4.398], [1.26, 5.035, -4.398], [0.0, 0.0, -3.561], [0.0, 2.518, -3.561], [-2.518, 2.518, -3.561], [-2.518, 5.036, -3.561], [2.518, 2.518, -3.561], [2.518, 5.036, -3.561], [0.0, 5.036, -3.561], [0.0, 7.553, -3.561], [0.0, 1.259, -2.67], [0.0, 3.777, -2.67], [-2.518, 3.777, -2.67], [-2.518, 6.294, -2.67], [2.518, 3.777, -2.67], [2.518, 6.294, -2.67], [0.0, 6.294, -2.67], [0.0, 8.812, -2.67], [-3.777, 3.777, -1.78], [1.259, 1.259, -1.78], [-1.259, 1.259, -1.78], [-1.259, 3.777, -1.78], [-1.259, 6.294, -1.78], [3.777, 3.777, -1.78], [1.259, 3.777, -1.78], [1.259, 6.294, -1.78], [-3.777, 5.036, -0.89], [1.259, 2.518, -0.89], [-1.259, 2.518, -0.89], [-1.259, 5.036, -0.89], [-1.259, 7.553, -0.89], [3.777, 5.036, -0.89], [1.259, 5.036, -0.89], [1.259, 7.553, -0.89], [-2.518, 2.518, 0.0], [-2.518, 5.036, 0.0], [0.0, 0.0, 0.0], [0.0, 2.518, 0.0], [0.0, 5.036, 0.0], [0.0, 7.553, 0.0], [2.518, 2.518, 0.0], [2.518, 5.036, 0.0], [-2.518, 3.777, 0.89], [-2.518, 6.294, 0.89], [0.0, 1.259, 0.89], [0.0, 3.777, 0.89], [0.0, 6.294, 0.89], [0.0, 8.812, 0.89], [2.518, 3.777, 0.89], [2.518, 6.294, 0.89], [-1.259, 1.259, 1.78], [-1.259, 3.777, 1.78], [-3.777, 3.777, 1.78], [1.259, 1.259, 1.78], [1.259, 3.777, 1.78], [1.259, 6.294, 1.78], [-1.259, 6.294, 1.78], [3.777, 3.777, 1.78], [-1.259, 2.518, 2.67], [-1.259, 5.036, 2.67], [-3.777, 5.036, 2.67], [1.259, 2.518, 2.67], [1.259, 5.036, 2.67], [1.259, 7.553, 2.67], [-1.259, 7.553, 2.67], [3.777, 5.036, 2.67], [0.0, 0.0, 3.561], [0.0, 2.518, 3.561], [-2.518, 2.518, 3.561], [-2.518, 5.036, 3.561], [2.518, 2.518, 3.561], [2.518, 5.036, 3.561], [0.0, 5.036, 3.561], [0.0, 7.553, 3.561], [-0.0, 1.259, 4.441], [0.002, 3.775, 4.443], [-0.003, 6.294, 4.449], [-0.001, 8.813, 4.444], [2.516, 6.296, 4.455], [-2.521, 3.777, 4.452], [-2.518, 6.293, 4.454], [2.519, 3.778, 4.451], [-1.247, 3.778, 5.334], [-1.245, 1.255, 5.338], [-1.25, 6.295, 5.344], [-1.246, 8.81, 5.338], [1.243, 1.259, 5.34], [1.244, 6.294, 5.341], [1.244, 8.807, 5.338], [1.247, 3.777, 5.338], [-1.248, 2.519, 6.224], [-1.244, 5.034, 6.225], [-3.791, 5.031, 6.226], [1.244, 5.035, 6.225], [3.789, 5.032, 6.225], [1.243, 7.552, 6.226], [-1.243, 7.555, 6.225], [1.245, 2.519, 6.225], [2.516, 5.038, 7.059], [-2.516, 5.031, 7.061], [2.513, 7.554, 7.061], [2.52, 2.516, 7.058], [-0.002, -0.003, 7.169], [-0.001, 5.036, 7.172], [-0.0, 7.557, 7.169], [-0.001, 2.515, 7.168], [-2.519, 3.774, 7.91], [2.516, 3.777, 7.908], [2.519, 6.296, 7.908], [-2.516, 6.292, 7.905], [-0.005, 8.812, 8.098], [0.001, 1.256, 8.094], [0.002, 6.299, 8.097], [-0.001, 3.774, 8.095], [3.69, 3.774, 8.9], [1.34, 3.781, 8.899], [-1.342, 6.294, 8.901], [-3.698, 3.776, 8.903], [1.344, 6.293, 8.902], [-1.342, 3.78, 8.904], [3.695, 6.293, 8.896], [-3.691, 6.293, 8.894], [-1.73, 7.552, 9.667], [-1.725, 5.036, 9.678], [1.73, 7.554, 9.669], [1.725, 5.036, 9.674], [3.308, 5.038, 9.674], [-1.727, 2.515, 9.674], [1.724, 2.517, 9.67], [-3.307, 5.036, 9.677], [3.789, 5.032, 10.975], [1.236, 2.521, 10.97], [-1.257, 5.044, 11.005], [-1.232, 7.54, 10.988], [1.229, 5.043, 10.993], [1.267, 7.55, 10.995], [-1.278, 2.519, 10.979], [-3.752, 5.033, 10.987], [-2.199, 5.36, 13.481], [2.182, 7.198, 13.481], [-0.929, 8.467, 13.49], [0.912, 4.088, 13.49], [-0.008, 6.278, 14.902], [-3.992, 4.189, 15.007], [2.083, 2.291, 15.009], [-1.06, 3.333, 15.008], [2.936, 5.23, 15.008], [-0.008, 1.243, 16.616], [-2.025, 5.278, 16.702], [2.009, 7.28, 16.702], [-1.009, 8.295, 16.703], [0.992, 4.262, 16.703], [-1.015, 3.25, 18.325], [3.021, 5.273, 18.326], [1.998, 2.25, 18.326], [-4.037, 4.272, 18.325], [-0.008, 6.279, 18.331], [2.013, 7.286, 19.985], [0.999, 4.257, 19.985], [-0.008, 1.244, 19.985], [-1.016, 8.301, 19.985], [-2.03, 5.272, 19.985], [-1.015, 3.25, 21.645], [3.02, 5.273, 21.644], [1.998, 2.25, 21.644], [-4.037, 4.272, 21.645], [-0.008, 6.279, 21.639]]}}], "notes_on_the_results": {"notes": ["the search could add or remove atoms at the chemical potentials given, as if from a reservoir, and the interface energy includes what that gained; had the two crystals been their only source, with pure elements left over, the same cells would give −1.24 J/m², or less if those elements reacted in turn"]}, "run_times": ["structure search with the learned potential PET-MAD (219 atoms): 1,006 s on 16 vCPUs (Intel Xeon).", "r²SCAN relaxation in our DFT code (219 atoms): 520 s on 16 vCPUs (Intel Xeon).", "r²SCAN single point in our DFT code (219 atoms): 1,992 s on 16 vCPUs (Intel Xeon)."]}